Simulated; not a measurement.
{"formula": "Rh4Zn3Sb", "space_group": "I4/mmm", "property": "relaxed structure and formation energy", "method": {"name": "r²SCAN", "program": "dft", "known_error": "On alloys and other crystals with few anions or none in our tests, it missed measured formation enthalpies by 0.05 eV per atom and volumes by 1.5% on average. Its competing phases and elements may have used any of our builds. Put on one zero, their energies agreed within 0.13 meV per atom in nine of ten, but about one magnetic run in fifty ended in another state."}, "notes": ["A learned potential took the relaxation's first steps, and DFT finished it. No distortion of lower symmetry was looked for, except any that an order of spins or orbitals brings, so the crystal may be unstable against one.", "The values with spin–orbit coupling rest on a further run, with no atom moved. All the others leave it out.", "The hull is built from a list of measured and predicted phases of these elements, in the same method. Most of those were relaxed by a learned potential and then loosely by DFT, which in a few left the potential's cell as it was.", "In our tests the cohesive energies of 22 transition metals missed by 0.4 eV per atom on average, and a compound carries its elements' errors in proportion.", "The states at the Fermi level are averaged over about 0.1 eV.", "A label such as Zn1 counts that element's sites, in the structure's order.", "The formation energy is relative to fcc Rh, hcp Zn and rhombohedral Sb.", "Our list of phases has no other structure of this formula, so none was compared."], "structure": {"cell": {"a": 4.322, "c": 12.087}, "sites": [["Rh", "8g", 0, 0.5, 0.1257], ["Zn", "2a", 0, 0, 0], ["Zn", "4e", 0, 0, 0.2441], ["Sb", "2b", 0, 0, 0.5]], "relaxed_in": "r²SCAN", "before_relaxation": {"source": "a calculated one from the Alexandria database", "space_group": "I4/mmm", "cell": {"a": 4.37, "c": 12.225}, "sites": [["Rh", "8g", 0, 0.5, 0.1253], ["Zn", "2a", 0, 0, 0], ["Zn", "4e", 0, 0, 0.2443], ["Sb", "2b", 0, 0, 0.5]]}}, "values": {"formation_energy_eV_per_atom": -0.509, "energy_above_hull_meV_per_atom": 0, "cohesive_energy_eV_per_atom": 4.1, "band_gap_eV": 0.0, "states_at_fermi_level_per_eV_per_atom": 0.18, "unenhanced_sommerfeld_coefficient_mJ_per_K2_per_mol_of_atoms": 0.42, "density_g_per_cm3": 10.73, "volume_Å3_per_atom": 14.11, "magnetic_order": "none", "formation_energy_with_spin_orbit_eV_per_atom": -0.505, "band_gap_with_spin_orbit_eV": 0.0, "states_at_fermi_level_with_spin_orbit_per_eV_per_atom": 0.18, "dimensions_of_bonding": 3, "is_polar": false, "nearest_neighbours_Å": {"Rh–Zn": 2.59, "Rh–Sb": 2.64}, "neighbours": {"Rh": "6 Zn (2 at 2.59, 2 at 2.64 and 2 at 2.67 Å), 2 Sb at 2.64 Å and 6 Rh (1 at 3.01, 1 at 3.04 and 4 at 3.06 Å)", "Zn1": "8 Rh at 2.64 Å, 2 Zn at 2.95 Å and 4 Sb at 3.06 Å", "Zn2": "8 Rh (4 at 2.59 and 4 at 2.67 Å), 5 Zn (1 at 2.95 and 4 at 3.06 Å) and 1 Sb at 3.09 Å", "Sb": "8 Rh at 2.64 Å and 6 Zn (4 at 3.06 and 2 at 3.09 Å)"}, "lowest_mixture_of_other_formulas": [{"formula": "Rh6Zn5Sb", "space_group": "Immm", "share_of_atoms": 0.9, "formation_energy_eV_per_atom": -0.505, "structure_is_from": "Alexandria"}, {"formula": "RhSb", "space_group": "Pnma", "share_of_atoms": 0.1, "formation_energy_eV_per_atom": -0.524, "structure_is_from": "the Materials Project"}], "energy_above_that_mixture_meV_per_atom": -2}, "notes_on_the_results": {"notes": ["The relaxed crystal is itself among the listed phases, one from Alexandria.", "No lower state came from starting with parallel spins."]}, "run_times": {"relaxation_and_ground_state": ["The learned potential PET-MAD, first guess at the structure, which DFT may not use (8 atoms): 18 s on 4 vCPUs (AMD EPYC).", "r²SCAN single point, 5 runs (8 atoms): from 8 s (100 k-points, spin-polarised) to 16 s (800 k-points) on 4 vCPUs (AMD EPYC), summing to 55 s.", "r²SCAN relaxation (8 atoms, 400 k-points, 5 steps): 18 s on 4 vCPUs (AMD EPYC).", "r²SCAN relaxation (8 atoms, 800 k-points, 4 steps): 27 s on 16 vCPUs (Intel Xeon).", "r²SCAN single point with band energies (8 atoms, 400 k-points, bands at 184 k-points): 20 s on 4 vCPUs (AMD EPYC).", "r²SCAN single point with density of states (8 atoms, 147 k-points, 1,176-point k-mesh for the density of states): 13 s on 4 vCPUs (AMD EPYC).", "r²SCAN+SOC single point with density of states (8 atoms, 147 k-points, 1,176-point k-mesh for the density of states): 17 s on 16 vCPUs (AMD EPYC).", "Together these used 20 vCPU-minutes."]}}